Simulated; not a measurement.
{"material": "amorphous Zn₆₉In₂₄W₇ oxide", "nominal_atomic_percent": {"In": 10.62, "O": 55.75, "W": 3.1, "Zn": 30.53}, "how_its_cells_were_made": "The learned potential PET-MAD-S 1.6 cooled 6 melts of about 97 atoms (starting temperature 2800 to 3300 K) at 61 to 210 K/ps, with its pressure corrected to DFT's, to 45% of their starting temperature, and then to 300 K in a few ps. VASP, in r²SCAN+rVV10 without spin, then relaxed each glass's atoms and volume at 0 K. Springs kept the hot anions from pairing. So fast a quench leaves more disorder than a real glass has, and the composition may really crystallise or unmix.", "cell": "Number 6 of 6. One cell's values scatter about the glass's.", "atoms_in_the_cell": {"In": 10, "O": 54, "W": 3, "Zn": 30}, "structure": {"method": "A learned potential's quench, last relaxed in r²SCAN+rVV10 by our DFT code.", "cubic_cell_side_angstrom": 10.793, "positions_angstrom": {"In": [[5.12, 10.1, 2.63], [1.77, 3.02, 10.09], [6.03, 5.27, 6.04], [2.33, 1.53, 2.21], [0.68, 6.35, 2.97], [5.43, 9.13, 8.07], [10.61, 8.61, 5.26], [9.27, 5.06, 9.39], [7.51, 10.62, 4.62], [9.71, 8.76, 2.02]], "O": [[0.42, 0.83, 8.8], [8.27, 6.96, 9.37], [3.1, 4.64, 10.61], [5.06, 5.12, 7.99], [1.22, 8.51, 8.47], [6.13, 1.03, 3.44], [6.76, 7.19, 6.96], [1.22, 10.02, 6.09], [2.28, 5.51, 6.32], [9.49, 2.37, 3.16], [5.62, 7.85, 9.84], [6.8, 3.75, 2.49], [0.15, 7.21, 1.15], [4.06, 2.88, 2.06], [7.8, 4.32, 8.11], [7.05, 10.01, 9.15], [9.41, 10.07, 4.01], [4.06, 8.29, 6.62], [2.3, 1.08, 0.15], [1.68, 7.81, 4.21], [0.69, 10.05, 2.09], [7.99, 9.49, 1.2], [10.6, 3.42, 9.45], [10.03, 1.26, 0.64], [10.71, 4.93, 4.19], [4.99, 6.54, 4.68], [5.0, 5.54, 1.63], [1.24, 1.64, 4.03], [4.11, 8.28, 2.14], [6.53, 10.0, 6.37], [9.36, 9.3, 6.97], [0.3, 6.12, 9.41], [8.25, 1.53, 8.27], [6.49, 4.83, 10.46], [7.3, 6.61, 1.92], [2.54, 5.47, 2.7], [5.1, 2.0, 9.12], [7.55, 1.81, 5.51], [3.76, 10.33, 8.59], [3.2, 10.71, 3.24], [10.47, 9.15, 10.4], [1.39, 3.32, 1.42], [9.03, 4.62, 0.84], [4.0, 0.83, 5.94], [4.86, 3.56, 5.82], [6.4, 8.92, 3.77], [10.4, 3.34, 6.4], [2.48, 2.83, 8.11], [5.22, 0.29, 0.83], [10.0, 6.75, 6.31], [2.47, 7.68, 10.69], [7.77, 4.67, 5.07], [9.72, 7.44, 3.65], [7.36, 2.07, 0.38]], "W": [[0.81, 7.7, 10.08], [7.28, 4.96, 1.25], [3.51, 4.56, 1.55]], "Zn": [[9.03, 5.97, 4.72], [10.2, 3.07, 1.47], [3.9, 1.44, 7.69], [5.77, 8.26, 5.52], [5.6, 7.14, 2.97], [5.91, 1.99, 1.68], [0.65, 0.0, 0.05], [0.45, 5.24, 6.24], [3.15, 6.92, 5.38], [7.89, 3.03, 4.03], [10.49, 0.64, 3.24], [9.57, 1.75, 9.59], [4.0, 0.45, 10.23], [4.31, 7.82, 0.32], [6.34, 6.32, 8.82], [8.25, 0.52, 0.97], [0.06, 3.07, 4.5], [0.64, 2.35, 7.61], [8.02, 10.6, 7.5], [7.53, 8.53, 10.36], [3.48, 4.25, 7.08], [2.62, 9.31, 7.3], [8.43, 2.97, 6.85], [2.28, 9.03, 2.8], [6.03, 3.63, 8.8], [5.43, 1.88, 5.17], [8.63, 7.53, 7.47], [6.72, 1.08, 9.61], [0.08, 10.08, 7.84], [2.41, 0.41, 5.07]]}}, "density": {"method": "The volume that VASP's r²SCAN+rVV10 gave after the learned potential's quench.", "known_error": "It was 4% from the measured density (root mean square) in 45 oxide glasses and dense films.", "g_per_cm3": 5.98}, "thermal_conductivity": {"method": "Calculated by the harmonic theory of Allen and Feldman, in r²SCAN+rVV10 without spin, by our plane-wave PAW DFT code. That relaxed the cell's atoms again at its volume, to 0.003 eV/Å, and found its force constants by perturbation theory, at 500 eV and Γ. They were interpolated to 4×4×4 wavevectors, with the long-ranged forces of the Born charges. A mode's diffusivity sums its couplings to the others by the heat flux, and we gave that sum's delta function a Gaussian's standard deviation of 0.93 meV, which is four spacings of the lower half of the modes. The modes have Bose–Einstein statistics, and the structure is frozen at every temperature. Anharmonicity, the long free paths of sound waves, any electrons' heat and a film's interfaces are left out.", "known_error": "It usually reads low, and it failed its check on films. For about 55 bulk oxide glasses at room temperature, it gave a median 0.8 of the measured value, and 0.65 to 1.1 for eight in ten. About a quarter of those were measured as diffusivities, which we multiplied by our own heat capacities. For 19 oxide and nitride films the median was 0.8 too, but that range was 0.5 to 1.6, and it predicted the changes between one laboratory's films no better than assuming none. In–Zn and In–Ga–Zn oxides read 0.45 to 0.75, and no oxide of Hf or Zr could be checked. Other temperatures are nearly unchecked, and the cold values can be much lower still, as Si₃N₄'s was at 100 K.", "at_300_k_w_per_m_k": 0.689, "along_x_y_and_z_at_300_k_w_per_m_k": [0.691, 0.733, 0.644], "by_temperature_w_per_m_k": {"100 K": 0.423, "150 K": 0.535, "200 K": 0.608, "250 K": 0.657, "300 K": 0.689, "400 K": 0.728, "500 K": 0.748, "600 K": 0.76}}, "dielectric_response": {"method": "Perturbation theory in r²SCAN+rVV10 by our DFT code, on a shifted 2×2×2 mesh, with the ions' part from the harmonic modes at Γ. One soft mode can dominate that part in a cell.", "known_error": "These weren't themselves checked against measurements. In 356 oxide cells both constants were a median 2% above those of a method in VASP, whose static constant erred by about 25% against measured oxides. That one was 1.6 to 1.8 times too high for five of nine films with much La or Zr, and only 0.4 to 0.6 of the four highest measured constants, those of Nb₂O₅, SrTa₂O₆, LaLuO₃ and a bismuth borate.", "electronic_dielectric_constant": 4.23, "static_dielectric_constant": 12.8, "mean_born_charges_e": {"In": 3.2, "O": -2.03, "W": 4.96, "Zn": 2.1}}, "notes_on_the_results": {"remarks": ["1 of the 6 melts showed Bragg peaks at first, and ended amorphous only when cooled again, faster."]}, "run_times": ["r²SCAN+rVV10 relaxation, perturbation theory with a field and Allen–Feldman sums in our DFT code (97 atoms): 659 s on 16 vCPUs (AMD EPYC)."]}